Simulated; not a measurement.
{"reaction": "[Ir(NH₃)₄(H₂O)₂]³⁺ + NH₃ ⇌ [Ir(NH₃)₅(H₂O)]³⁺ + H₂O", "what": "Binding of NH₃, to give Ir(III) with 5 × ammonia, at a net charge of +3", "ligand": {"name": "ammonia", "as_a_neutral_molecule": "NH₃", "SMILES_without_its_movable_protons,_and_with_its_donors_numbered": "[NH3:1]"}, "about": "An equilibrium in water at 25 °C and infinite dilution, of the sort that decides what wet etches, cleans and polishes dissolve and keep in solution. A complex here has one central atom, and is given in its lowest form found, with whatever number of bound waters that has. Ions and ligands are crossed to fill series, so many of these species would really precipitate, polymerise or react further, or form too slowly to be seen, and none of that is considered.", "series": ["Binding of NH₃, to give M(III) with 5 × ammonia, at a net charge of +3", "Binding of L, with a charge of 0, to give Ir(III) with 5 × L, at a net charge of +3", "Binding of NH₃, to give Ir(III) with n × ammonia, at a net charge of +3"], "method": {"solvent": "There are two models of the water, both inside a continuum. The fuller one gives each solute 12 explicit outer waters, beyond any that are bound to its centre. The other has no outer waters. The continuum has no hydrogen bonds, and hydrates small or highly charged ions too weakly, so without outer waters a reaction that neutralises charge is often too favourable by many powers of ten.", "structures": "The learned potential OrbMol-v2, with a cheap continuum and corrections from DFT, searched the number of bound waters, the donors, the protons' places, the shape and the conformation. The lowest forms were then relaxed in B3LYP-D4 by PySCF, in C-PCM water with SMD's radii, with def2-SVP on H to F, def2-TZVP on heavier atoms (less the main groups' f functions), and diffuse functions on N, chalcogens and halogens. They were ranked by their free energy in ωB97M-V, the main method, less 8 kJ/mol for each bound water, which is our estimate of its gain from outer waters. The lowest was given outer waters, as were any close second and any likely form with one or two more bound waters, which may last only among outer ones. The lowest of those was then taken, by that method and the potential's vibrations, or by DFT's own where those were in doubt. It's used in every method. The model with no outer waters uses the form from which that cluster was begun, which needn't be its own lowest. Except under its clusters, a species is described below as it is with no outer waters.", "outer_waters": "The learned potential searched about 250 arrangements of the outer waters on that form, and B3LYP-D4 relaxed the whole of the likeliest cluster in which the solute keeps its protons and ligands. Its vibrations are from one-sided differences of DFT's forces, less the potential's estimate of their anharmonic error. A solute X has the chemical potential of X(H₂O)₁₂, less that of (H₂O)₁₂ at a twelfth of the liquid's concentration. One minimum so stands for the liquid's many arrangements. Bound waters may come off as it relaxes, which leaves more than 12 outer ones, and those further ones are subtracted at water's own chemical potential. The solute's conformation isn't searched again among the waters, so it may keep an inner hydrogen bond that they would really open. A free ligand, or an ion with only water's ligands, usually has the mean of two or three independent searches. Any CCSD(T) value with outer waters is ωB97M-V's, plus what CCSD(T) changes in the reaction without them, in which each proton is for this counted as H₃O⁺ less H₂O. There is none if a species has another form among the waters.", "free_energies": "All methods share the terms for nuclear motion: a rigid rotor with B3LYP-D4's unscaled harmonic vibrations, from differences of its forces, with Grimme's free-rotor entropy for modes under about 100 cm⁻¹. Small imaginary wavenumbers, which waters' nearly free turns often give, count as real. The terms include the spin's multiplicity and the symmetry number, which for a complex and its clusters is that of its donors on the nearest ideal polyhedron, halved if it's chiral and its ligand isn't. A linear complex has the whole molecule's, if that is larger. Other forms, conformers and orbital degeneracy aren't counted. Solutes are at 1 mol/L, and water is the pure liquid.", "energies": "Final energies are single points by PySCF, in the def2-TZVPD basis with density fitting, in SMD's continuum of water at 25 °C, with SMD18's radii for Br and I and at least 2 Å for each metal. Elements past Kr have def2's scalar-relativistic core potentials, and there is no other relativity, no spin–orbit coupling and no counterpoise correction. The second continuum is C-PCM, with 1.2 times the van der Waals radii (1.32 Å for H, and at least 2.4 Å for metals) and no surface tensions. The values in a vacuum are on the same structures. There most ions with two or more negative charges don't bind their last electrons, which only the basis holds in. CCSD(T) is a composite estimate of its basis limit in a vacuum, with ωB97M-V's solvation energy added: Hartree–Fock in quadruple zeta, MP2's correlation extrapolated from triple and quadruple zeta (both by PySCF), and Psi4's DLPNO-CCSD(T) less its local MP2 in triple zeta, with its normal cut-offs, but for a tight one on pairs and looser ones on triples. The bases are jun-cc-pV(n+d)Z for H, B to F and Al to Cl, cc-pwCVnZ for the d block, and aug-cc-pwCVnZ less its highest diffuse shell for the heavier p block, with core potentials from Cu on. The d block's outer cores and the heavier p block's d shells are correlated, and other cores are frozen. On 14 small reactions of ours, the local approximation was 0.014 eV (0.6% of their mean size) from canonical CCSD(T) on average, and at most 0.04 eV (3%), and bound every complex a little too weakly.", "water": "With outer waters, a water molecule's chemical potential is the step from (H₂O)₁₂ to (H₂O)₁₃, by the means of about 16 searches of each. Without them, it's that of one molecule in the continuum, at 55.34 mol/L.", "properties": "Charges, spins and Wiberg's bond orders are of ωB97M-V's orbitals in SMD, in intrinsic atomic orbitals that are built on the free atoms' Hartree–Fock orbitals. The frontier levels are that calculation's too, where the lowest empty one is often a diffuse state, and the dipole is about the centre of mass.", "tests": "Of 464 species that were searched again with twice the starts, 13 came out over 14 kJ/mol lower with outer waters, which is 2.5 powers of ten in a constant, and 13 as much higher. The largest fall was 25 kJ/mol. Of 925 searches of outer waters on ions that had several, 1 ended over 25 kJ/mol above their middle one, or the lower of two. Such a stray is left out, but wouldn't be noticed in a complex with a ligand, which nearly always has only one. In 189 reactions with no outer waters, ωB97M-V/def2-QZVPPD was 2.9 kJ/mol from the main method on average (4.2% of their free energies' mean size). In 189 reactions with no outer waters, ωB97M-V by Psi4 was 0.9 kJ/mol from the main method on average (1.3% of their free energies' mean size).", "runs": "The runs below include those on rival forms, whose warnings needn't apply to the forms that are used."}, "results": [{"model": "with 12 outer waters", "equation": "[Ir(NH₃)₄(H₂O)₂]³⁺ + NH₃ ⇌ [Ir(NH₃)₅(H₂O)]³⁺ + H₂O", "known_error": "Against 553 binding constants that were measured, or follow from measured constants, ωB97M-V's values with 12 outer waters were 2.5 powers of ten off on average (50% of their mean size), with a mean error of +1.8. The other methods' average misses were: PBE0-D3(BJ) 3.3, r²SCAN-D4 2.9, CCSD(T) 2.5 (on 131). Between like-charged cases that differ only in the ion or the ligand, the 2741 changes were off by 67% of their measured mean size, and 92% of the 1754 of a power of ten or more had the right sign. Within one oxidation state, the 2708 changes were off by 67% of their measured mean size, and 92% of the 1736 of a power of ten or more had the right sign. The check of ωB97M-V, whose marks were 2 powers of ten, 50% and 85%, was missed. For the 270 with a ligand that we class, like this one, as binding by one donor, the mean error was +0.3, with a standard deviation of 1.9. For the 23 with this ligand, the mean error was +1.3, with a standard deviation of 1.1. Too few have this case's charges or this ion to give an error for those.", "scatter": "Independent searches of one solute's outer waters scatter by about 6 kJ/mol, which here is a standard deviation of about 1.5 in the value.", "log₁₀ K of binding": {"ωB97M-V": 10.8, "PBE0-D3(BJ)": 10.9, "r²SCAN-D4": 9.7, "CCSD(T)": 11.6}, "agreement": "The 4 methods agree in sign, and span 1.9, or 18% of ωB97M-V's value. They share the structures and the model of the water, whose errors aren't in that spread."}, {"model": "with no outer waters", "equation": "[Ir(NH₃)₄(H₂O)₂]³⁺ + NH₃ ⇌ [Ir(NH₃)₅(H₂O)]³⁺ + H₂O", "known_error": "Against 553 binding constants that were measured, or follow from measured constants, ωB97M-V's values with no outer waters were 9.3 powers of ten off on average (185% of their mean size), with a mean error of +9.3. The other methods' average misses were: PBE0-D3(BJ) 10.0, r²SCAN-D4 10.1, LC-ωPBE-D3(BJ) 10.4, CCSD(T) 9.1 (on 188). Between like-charged cases that differ only in the ion or the ligand, the 2741 changes were off by 121% of their measured mean size, and 93% of the 1754 of a power of ten or more had the right sign. Within one oxidation state, the 2708 changes were off by 120% of their measured mean size, and 93% of the 1736 of a power of ten or more had the right sign. The check of ωB97M-V, whose marks were 2 powers of ten, 50% and 85%, was missed. For the 270 with a ligand that we class, like this one, as binding by one donor, the mean error was +6.9, with a standard deviation of 5.1. For the 23 with this ligand, the mean error was +3.0, with a standard deviation of 1.5. Too few have this case's charges or this ion to give an error for those.", "log₁₀ K of binding": {"ωB97M-V": 11.6, "PBE0-D3(BJ)": 12.7, "r²SCAN-D4": 11.9, "LC-ωPBE-D3(BJ)": 12.7, "CCSD(T)": 12.4}, "agreement": "The 5 methods agree in sign, and span 1.1, or 9% of ωB97M-V's value. They share the structures and the model of the water, whose errors aren't in that spread.", "in_another_continuum": {"ωB97M-V in C-PCM": 12.4}}], "free_energy's_parts_kJ_per_mol": {"ωB97M-V energy in a vacuum": -96.7, "ωB97M-V SMD solvation": 17.6, "B3LYP-D4 nuclear motion, with spin and symmetry": 13.1, "total with no outer waters": -66.0, "ωB97M-V change to the model with outer waters": 4.4, "total with 12 outer waters": -61.6}, "species": [{"species": "[Ir(NH₃)₄(H₂O)₂]³⁺", "spin": "singlet", "spins_tried": ["singlet"], "coordination_number": 6, "shape": "octahedral", "opposite_each_other": ["H₂O and NH₃", "H₂O and NH₃", "NH₃ and NH₃"], "bonds_to_the_centre": [{"donor": "NH₃", "B3LYP-D4_lengths_Å": [2.062, 2.062, 2.098, 2.099], "ωB97M-V_bond_orders": [0.53, 0.53, 0.44, 0.44]}, {"donor": "H₂O", "B3LYP-D4_lengths_Å": [2.121, 2.122], "ωB97M-V_bond_orders": [0.3, 0.3]}], "ωB97M-V_charges_e": {"Ir": 1.2, "NH₃, on average": 0.34, "H₂O, on average": 0.22}, "most_positive_proton": {"on": "O", "ωB97M-V_charge_e": 0.449, "B3LYP-D4_bond_length_Å": 0.974}, "ωB97M-V_levels_eV": {"highest filled": -10.246, "lowest empty": 0.449}, "ωB97M-V_dipole_D": 0.45, "ωB97M-V_SMD_solvation_energy_kJ_per_mol": -1859.4, "CCSD_T1_diagnostic": 0.0136, "B3LYP-D4_zero_point_energy_kJ_per_mol": 557.3, "symmetry_number": 2, "searched": {"relaxations by the learned potential": 220, "constitutions ranked by DFT": 3, "forms that DFT began to relax": 9}, "its_clusters_with_outer_waters": [{"hydrogen_bonds_given_to_the_outer_waters": 11, "hydrogen_bonds_taken_from_them": 0, "ωB97M-V_charge_on_them_e": 0.53, "B3LYP-D4_bonds_to_the_centre_Å": {"NH₃": [2.065, 2.071, 2.097, 2.098], "H₂O": [2.116, 2.121]}, "ωB97M-V_chemical_potential_less_that_with_no_outer_waters_kJ_per_mol": -28.1}]}, {"species": "NH₃", "spin": "singlet", "most_positive_proton": {"on": "N", "ωB97M-V_charge_e": 0.304, "B3LYP-D4_bond_length_Å": 1.023}, "ωB97M-V_most_negative_donor's_charge_e": -0.91, "ωB97M-V_levels_eV": {"highest filled": -10.225, "lowest empty": 1.528}, "ωB97M-V_dipole_D": 2.06, "ωB97M-V_SMD_solvation_energy_kJ_per_mol": -13.8, "CCSD_T1_diagnostic": 0.0081, "B3LYP-D4_zero_point_energy_kJ_per_mol": 88.7, "symmetry_number": 3, "searched": {"relaxations by the learned potential": 88, "constitutions ranked by DFT": 1, "forms that DFT began to relax": 1}, "its_clusters_with_outer_waters": [{"hydrogen_bonds_given_to_the_outer_waters": 0, "hydrogen_bonds_taken_from_them": 1, "ωB97M-V_charge_on_them_e": -0.11, "ωB97M-V_chemical_potential_less_that_with_no_outer_waters_kJ_per_mol": 13.4}, {"hydrogen_bonds_given_to_the_outer_waters": 0, "hydrogen_bonds_taken_from_them": 1, "ωB97M-V_charge_on_them_e": -0.12, "ωB97M-V_chemical_potential_less_that_with_no_outer_waters_kJ_per_mol": 7.4}, {"hydrogen_bonds_given_to_the_outer_waters": 1, "hydrogen_bonds_taken_from_them": 1, "ωB97M-V_charge_on_them_e": -0.1, "ωB97M-V_chemical_potential_less_that_with_no_outer_waters_kJ_per_mol": 12.0}]}, {"species": "[Ir(NH₃)₅(H₂O)]³⁺", "spin": "singlet", "spins_tried": ["singlet"], "coordination_number": 6, "shape": "octahedral", "opposite_each_other": ["H₂O and NH₃", "NH₃ and NH₃", "NH₃ and NH₃"], "bonds_to_the_centre": [{"donor": "NH₃", "B3LYP-D4_lengths_Å": [2.065, 2.099, 2.104, 2.104, 2.105], "ωB97M-V_bond_orders": [0.53, 0.44, 0.44, 0.44, 0.44]}, {"donor": "H₂O", "B3LYP-D4_lengths_Å": [2.128], "ωB97M-V_bond_orders": [0.3]}], "ωB97M-V_charges_e": {"Ir": 1.17, "NH₃, on average": 0.32, "H₂O": 0.21}, "most_positive_proton": {"on": "O", "ωB97M-V_charge_e": 0.448, "B3LYP-D4_bond_length_Å": 0.974}, "ωB97M-V_levels_eV": {"highest filled": -10.16, "lowest empty": 0.521}, "ωB97M-V_dipole_D": 2.1, "ωB97M-V_SMD_solvation_energy_kJ_per_mol": -1824.8, "CCSD_T1_diagnostic": 0.0135, "B3LYP-D4_zero_point_energy_kJ_per_mol": 592.4, "symmetry_number": 4, "searched": {"relaxations by the learned potential": 220, "constitutions ranked by DFT": 4, "forms that DFT began to relax": 7}, "B3LYP-D4_harmonic_wavenumbers_cm⁻¹": "42 49 60 75 94 110 177 198 202 213 217 227 245 248 258 410 458 460 504 513 529 610 746 754 760 802 822 826 835 844 851 856 871 1327 1340 1347 1356 1373 1587 1589 1590 1591 1592 1596 1601 1601 1606 1612 1633 3422 3424 3425 3426 3427 3516 3517 3519 3522 3523 3524 3524 3525 3525 3525 3712 3780", "B3LYP-D4_atoms_Å": "Ir 0.000 0.000 0.000; N -0.765 1.386 1.386; H -1.769 1.256 1.554; H -0.650 2.363 1.093; H -0.314 1.314 2.306; N 1.926 0.513 0.543; H 2.558 -0.296 0.534; H 2.345 1.209 -0.083; H 1.983 0.907 1.488; N 0.748 -1.397 -1.384; H -0.006 -1.862 -1.900; H 1.298 -2.144 -0.945; H 1.361 -0.974 -2.090; N -0.024 -1.476 1.499; H 0.109 -1.093 2.441; H 0.705 -2.188 1.378; H -0.917 -1.981 1.519; N -0.014 1.462 -1.506; H 0.737 1.342 -2.195; H 0.083 2.419 -1.148; H -0.894 1.439 -2.034; O -1.962 -0.525 -0.635; H -2.185 -1.470 -0.554; H -2.697 -0.048 -0.210", "its_clusters_with_outer_waters": [{"hydrogen_bonds_given_to_the_outer_waters": 10, "hydrogen_bonds_taken_from_them": 0, "ωB97M-V_charge_on_them_e": 0.46, "B3LYP-D4_bonds_to_the_centre_Å": {"NH₃": [2.076, 2.1, 2.102, 2.103, 2.105], "H₂O": [2.111]}, "ωB97M-V_chemical_potential_less_that_with_no_outer_waters_kJ_per_mol": -21.8}], "the_first_cluster's_B3LYP-D4_atoms_Å": "Ir 0.000 0.000 0.000; N -0.753 1.233 1.531; H -1.781 1.241 1.522; H -0.439 2.203 1.450; H -0.472 0.910 2.461; N 1.933 0.331 0.681; H 2.426 -0.546 0.872; H 2.507 0.837 -0.001; H 1.968 0.899 1.540; N 0.710 -1.205 -1.570; H 0.003 -1.307 -2.304; H 0.957 -2.154 -1.283; H 1.547 -0.799 -2.015; N -0.145 -1.654 1.286; H -0.224 -1.378 2.273; H 0.675 -2.273 1.208; H -0.966 -2.225 1.068; N 0.101 1.660 -1.287; H 0.730 1.518 -2.083; H 0.439 2.500 -0.797; H -0.820 1.879 -1.678; O -1.945 -0.359 -0.738; H -2.084 -1.340 -0.885; H -2.656 -0.049 -0.110; O 0.311 2.100 4.838; H -0.492 2.636 4.759; H 0.017 1.173 4.678; O 3.183 0.110 -2.486; H 3.275 1.013 -2.096; H 3.609 0.147 -3.355; O 2.238 -3.311 0.640; H 2.758 -3.921 1.184; H 2.899 -2.779 0.128; O 2.061 2.424 2.780; H 2.909 2.681 3.171; H 1.422 2.366 3.536; O -0.314 -0.537 4.157; H -1.175 -0.824 4.502; H 0.332 -1.090 4.625; O -5.428 2.412 -0.104; H -5.223 3.337 0.109; H -5.415 2.378 -1.074; O 4.077 -1.856 -0.762; H 4.719 -1.438 -0.169; H 3.786 -1.136 -1.372; O -2.123 -2.967 -1.199; H -1.305 -3.480 -0.979; H -2.846 -3.431 -0.751; O 0.100 -4.476 -0.650; H 0.910 -4.112 -0.219; H 0.417 -4.940 -1.440; O 3.414 2.531 -1.229; H 2.763 2.988 -0.643; H 4.278 2.673 -0.814; O 1.507 3.647 0.409; H 1.496 4.612 0.493; H 1.676 3.296 1.319; O -3.657 0.661 1.019; H -4.174 0.039 1.552; H -4.311 1.290 0.622"}], "run_times": ["a search by a learned potential (OrbMol-v2, with a cheap continuum), with single points and forces by B3LYP-D4 in C-PCM water in PySCF, 2 runs (23 to 27 atoms): 193 to 264 s each on 16 vCPUs (AMD EPYC).", "relaxation of the likeliest forms by B3LYP-D4 in C-PCM water, in PySCF, 2 runs (23 to 27 atoms): 490 to 663 s each on 8 vCPUs (AMD EPYC).", "a search by a learned potential (OrbMol-v2, with a cheap continuum), with single points by B3LYP-D4 in C-PCM water in PySCF, 2 runs (3 to 4 atoms): 18 to 19 s each on 8 vCPUs (AMD EPYC, Intel Xeon).", "relaxation of the likeliest forms by B3LYP-D4 in C-PCM water, in PySCF, 2 runs (3 to 4 atoms): 17 to 23 s each on 4 vCPUs (AMD EPYC).", "vibrations by B3LYP-D4 in C-PCM water, in PySCF, 2 runs (3 to 4 atoms): 5 to 7 s each on 4 vCPUs (AMD EPYC).", "def2-TZVPD single points in PySCF, in four functionals in SMD water, and in ωB97M-V also in C-PCM and a vacuum, 8 runs (3 to 24 atoms): 11 to 644 s each on 4 vCPUs (AMD EPYC, Intel Xeon).", "vibrations by B3LYP-D4 in C-PCM water, in PySCF, 2 runs (23 to 24 atoms): 436 to 545 s each on 16 vCPUs (AMD EPYC, Intel Xeon).", "a search of outer waters by a learned potential (OrbMol-v2, with a cheap continuum), 5 runs (40 to 60 atoms): 514 to 1,374 s each on 32 vCPUs (AMD EPYC).", "relaxation with outer waters by B3LYP-D4 in C-PCM water, in PySCF, 5 runs (40 to 60 atoms): 252 to 1,141 s each on 16 vCPUs (AMD EPYC).", "vibrations with outer waters by B3LYP-D4 in C-PCM water, in PySCF, 8 runs (40 to 60 atoms): 763 to 3,023 s each on 32 vCPUs (AMD EPYC, Intel Xeon).", "def2-TZVPD single points in PySCF, in three functionals in SMD water, 2 runs (59 to 60 atoms): 1,226 to 1,906 s each on 16 vCPUs (AMD EPYC).", "def2-TZVPD single points in PySCF, in three functionals in SMD water, 3 runs (40 atoms): 663 to 699 s each on 8 vCPUs (AMD EPYC)."]}